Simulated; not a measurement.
{"formula": "In2CrF4", "space_group": "I4/mmm", "property": "electric field gradients and quadrupole couplings", "method": {"name": "r²SCAN+U (U = 1 eV on Cr)", "program": "dft", "known_error": "In our tests on 74 crystals, none a known magnet or with a U, 83 quadrupole couplings lay typically 10% from the measured ones, but small ones can be far off, and in four salts with nearly degenerate d orbitals Fe's Mössbauer splittings were mostly 1.6 to 3 times too large."}, "notes": ["The gradients are for atoms at rest. Vzz is the tensor's principal value of largest size. A coupling is the size of eQVzz/h, for the isotope's tabulated quadrupole moment Q (Stone, IAEA, INDC(NDS)-0833, 2021). A site's number counts its element's sites in the structure's order.", "Spin–orbit coupling is left out, which can move the gradients at and beside In. In our tests it moved some heavy elements' by next to nothing, and Bi's in Bi₂Se₃ by over half.", "The gradients are those of the magnetic state, whose order, uneven filling of the orbitals or slight distortion can give a site a gradient or an asymmetry that the structure's symmetry forbids. Where it makes a site's atoms differ, the largest is given. An NQR line leaves out the hyperfine field of that order, which would split it.", "The remaining notes are on the crystal's structure and ground state.", "r²SCAN+U can choose the wrong magnetic order, or give one to a crystal that really has none."], "caution": "Some of these results are doubtful; see the notes after them.", "values": {"sites": {"In": {"Vzz_1e21_V_per_m2": -0.43, "asymmetry": 0.0, "Vzz_axis": "along c (towards a neighbouring F)", "isotope": "115In", "quadrupole_coupling_size_MHz": 8.09, "highest_NQR_line_MHz": 1.35}, "Cr": {"Vzz_1e21_V_per_m2": 5.78, "asymmetry": 0.0, "isotope": "53Cr", "quadrupole_coupling_size_MHz": 21.0, "highest_NQR_line_MHz": 10.5}, "F1": {"Vzz_1e21_V_per_m2": 6.34, "asymmetry": 0.15}, "F2": {"Vzz_1e21_V_per_m2": 4.65, "asymmetry": 0.0}}}, "structure": {"cell": {"a": 4.195, "c": 13.849}, "sites": [["In", "4e", 0, 0, 0.3512], ["Cr", "2a", 0, 0, 0], ["F", "4c", 0, 0.5, 0], ["F", "4e", 0, 0, 0.1411]], "relaxed_in": "r²SCAN+U (U = 1 eV on Cr)", "starting_structure": "a calculated one from the Alexandria database"}, "ground_state": {"method": "r²SCAN+U", "program": "dft", "energy_above_hull_meV_per_atom": 179, "magnetic_order": "ferromagnetic", "kind_of_order_is_decided_in_this_method": false}, "notes_on_the_results": {"notes": ["At In, a coarser mesh of k-points changes the gradient by 11%.", "By Löwdin's projections, In's p orbital along the axis of Vzz holds 0.23 electrons, and the two across it 0.22 each on average. These counts move charge from anions to cations, so they compare only between sites with like neighbours, and to about 0.03 electron. In our tests an imbalance of under 0.2 electron followed the gradient poorly.", "At Cr, F1 and F2, a coarser mesh of k-points may change the gradient by up to a quarter, or by 0.04 × 10²¹ V/m² where it is small.", "The remaining notes are on the crystal's structure and ground state.", "The magnetic order is undecided, since the lowest states are too close to rank with confidence.", "The electrons with a U may settle in several states, and this is the lowest that a search found in this cell.", "The crystal comes out as a metal with its U, which suits insulators: a U favours moments, and an order of charges or orbitals that would open a gap can be missed."]}, "run_times": {"this_property": ["r²SCAN+U single point with electric field gradients, 2 runs (7 atoms, spin-polarised): 39 s (1,728 k-points) and 60 s (3,200 k-points) on 16 vCPUs (Intel Xeon).", "r²SCAN+U single point (7 atoms, 784 k-points, spin-polarised): 80 s on 4 vCPUs (Intel Xeon).", "Together these used 32 vCPU-minutes."]}}